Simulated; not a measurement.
{"formula": "Li8TaNb7O24", "space_group": "R3", "property": "second-order optical susceptibility", "method": {"name": "r²SCAN perturbation theory to third order, for the electrons at low frequency with the ions held", "program": "The DFT code, with our own scripts for the figures over directions", "known_error": "In our tests on 17 crystals with gaps over 1.5 eV in r²SCAN, a main entry was typically 15% from the one measured with infrared light and at worst 3 times it, in NaNO₂, and small entries were far rougher."}, "notes": ["The response has local fields but no excitons, and keeps r²SCAN's own gap, which is about 4.1 eV on its k-mesh, though a mesh can miss the band edges.", "d is half of χ⁽²⁾, in Voigt's notation with x along a and z along c. Symmetry, and Kleinman's at low frequency, gives the entries that aren't listed, and all change sign in the inverted crystal.", "A powder's d is Kurtz and Perry's root mean square over orientations, which ignores phase matching. The largest d is a size, without its sign.", "Miller's ratio is the powder's d over the cube of the mean linear susceptibility.", "The values leave out spin–orbit coupling.", "The remaining notes are on the crystal's structure and ground state.", "In a wide-gap oxide of Ti, V, Nb, Ta, Mo or W, the gap in r²SCAN is typically 0 to 15% below the measured edge of absorption, by our tests."], "values": {"powder_d_pm_per_V": 12.6, "largest_d_with_pump_and_harmonic_polarised_alike_pm_per_V": 22.3, "light_polarised_for_that_d": "along c", "d_pm_per_V": {"d33": 22.3, "d31": 6.12, "d22": -0.58, "d11": -0.11}, "refractive_indices_for_light_polarised": {"across c": 2.224, "along c": 2.177}, "miller_ratio_pm_per_V": 0.217}, "structure": {"cell": {"a": 10.274, "c": 13.874}, "sites": [["Li", "3a", 0, 0, 0], ["Li", "3a", 0, 0, 0.4978], ["Li", "9b", 0.0001, 0.4999, 0.4984], ["Li", "9b", 0.1666, 0.8326, 0.3323], ["Ta", "3a", 0, 0, 0.7836], ["Nb", "3a", 0, 0, 0.2802], ["Nb", "9b", 0.0021, 0.5017, 0.281], ["Nb", "9b", 0.1666, 0.8334, 0.1135], ["O", "9b", 0.0222, 0.1717, 0.2171], ["O", "9b", 0.022, 0.3508, 0.7168], ["O", "9b", 0.0225, 0.6721, 0.2174], ["O", "9b", 0.0237, 0.8515, 0.7173], ["O", "9b", 0.1494, 0.4777, 0.217], ["O", "9b", 0.1497, 0.6719, 0.7173], ["O", "9b", 0.1616, 0.0185, 0.8834], ["O", "9b", 0.1615, 0.1445, 0.3839]], "relaxed_in": "r²SCAN", "starting_structure": "an ordered model of a disordered alloy, made by putting other elements into a structure from the Materials Project or the Crystallography Open Database and relaxing it with the learned potential PET-OMat"}, "ground_state": {"method": "r²SCAN", "program": "dft", "energy_above_hull_meV_per_atom": 0, "magnetic_order": "none"}, "run_times": {"this_property": ["r²SCAN DFPT Raman tensors and χ⁽²⁾ with their ground state (40 atoms, 2×2×2 k-mesh, 3×3×3 k-mesh for the density and further k-points of its own for the field's response): 83 s on 16 vCPUs (AMD EPYC 9R45)."]}}